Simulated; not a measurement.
{"formula": "PaO(PO4)", "space_group": "C2/c", "property": "spin–orbit splittings at the band edges", "method": {"name": "r²SCAN with spin–orbit coupling", "program": "dft", "known_error": "In our tests on 11 semiconductors with no atom heavier than tellurium, r²SCAN's split-off energies were typically 5% under the measured ones (in Carrier and Wei, arXiv:cond-mat/0403409), while its gaps are usually too narrow, and its spin splittings have had only one test against measurement (Sakano et al., arXiv:1205.3005)."}, "notes": ["The bands, and so the gap, were made self-consistent with spin–orbit coupling, with no atom moved.", "The crystal has an inversion, which with time reversal keeps every level twofold, so no band's spins are split.", "Coordinates of k are in the reciprocal axes of the conventional cell.", "The remaining notes are on the crystal's structure and ground state.", "Few compounds of Pa have been made, so a missing competing phase is likelier than usual.", "Where empty 5f levels set the gap, that in r²SCAN can be far narrower than a hybrid functional's, and we haven't tested it against measurement.", "With spin–orbit coupling a gap in r²SCAN is usually too narrow, so it needn't be nearer the real one than the gap without."], "caution": "The crystal's structure or ground state is in some doubt; see the notes after the results.", "structure": {"cell": {"a": 8.031, "b": 7.887, "c": 8.065, "beta": 120.11}, "sites": [["Pa", "4a", 0, 0, 0], ["P", "4e", 0, 0.3775, 0.25], ["O", "4e", 0, 0.9309, 0.25], ["O", "8f", 0.0013, 0.2642, 0.0946], ["O", "8f", 0.1806, 0.4886, 0.3413]], "relaxed_in": "r²SCAN", "starting_structure": "a calculated one from the Alexandria database"}, "values": {"r²SCAN_gap_without_the_coupling_eV": 3.38, "r²SCAN_gap_with_the_coupling_eV": 3.12, "valence_top_at": "zone-boundary point k = (0, 1, 0)", "conduction_bottom_at": "zone-boundary point k = (0.5, 0.5, 0)", "valence_spin_splitting_meV": 0, "valence_spin_splitting_coefficient_α_eV_Å": 0, "conduction_spin_splitting_meV": 0, "conduction_spin_splitting_coefficient_α_eV_Å": 0}, "ground_state": {"method": "r²SCAN", "program": "dft", "energy_above_hull_meV_per_atom": 0, "magnetic_order": "none"}, "notes_on_the_results": {"notes": ["Without the coupling, neither edge is a threefold level that lies clear of the other bands, so no split-off energy is given.", "The remaining notes are on the crystal's structure and ground state.", "Only estimates put some other structures of this formula higher, so one may still be lower. They rest partly on a stored DFT result in the DFT code's r²SCAN+rVV10, shifted by a fit to the scale of the DFT code's r²SCAN, and partly on a structure that a learned potential relaxed, and DFT didn't."]}, "run_times": {"this_property": ["r²SCAN+SOC single point with band energies (14 atoms, 45 k-points, with a search for the band edges over many further k-points): 13 s on 16 vCPUs (AMD EPYC)."]}}